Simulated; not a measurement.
{"compound": "Ti(C8H11)Br3", "formula": "C8H11Br3Ti", "g_per_mol": 394.8, "ligands_with_charges_guessed_from_their_bond_lengths": {"C8H11": "Cc1cc[c-](C)c1C, bound by 5 C", "Br": "[Br-], bound by 1 Br"}, "crystal": "The start is a measured structure (at 150 K, Erben et al., 2004, doi:10.1107/S1600536804018069; COD 2204015). As it's used here, it's in P-1 and is made of molecules, with 2 C8H11Br3Ti in a primitive cell.", "method": "Plane-wave PAW DFT in VASP 6.6.1, at 520 eV, without spin–orbit coupling. rev-vdW-DF2 relaxed the crystal, with its cell and in its starting symmetry unless a mode at Γ proved clearly unstable, and the free molecule. r²SCAN-D4, r²SCAN+rVV10 and, in all but the dearest crystals, PBE0-D4 are single points on those structures. The compound is taken to stay this crystal and to evaporate whole: melting, other crystal forms, the loss of a ligand and decomposition weren't calculated, so a value doesn't show that it can be sublimed. Each molecule is in a cube that keeps it over 9 Å from its images, with a dipole correction. The crystal's k-mesh is 3×2×2 for its energies, in a primitive cell of 6.8×8.5×11.0 Å. PBE0's exact exchange is cut off at 7 Å in both phases. No larger or smaller molecule was tried in the vapour. Every method shares rev-vdW-DF2's harmonic vibrations. The crystal has no thermal expansion or disorder, which overstates the entropy of sublimation and the pressure. The gas is ideal, with one conformer and any mirror image. Above its melting point the real pressure is the liquid's, which is lower. The vibrations come from finite differences, of 0.015 Å in the gas and 0.015 Å in the crystal, in a cell of 138 atoms at one k-point, with Phonopy and no dipole–dipole correction. Imaginary modes count as real, and none as under 8 cm⁻¹. By our own approximation, each group that can turn has a weak further spring, so that its entropy tends to a free rotor's and doesn't grow without limit.", "known_errors": ["In a check against measurements, rev-vdW-DF2 met our marks for enthalpies and temperatures, but missed our mark for changes between like compounds. They're mostly halides, carbonyls, cyclopentadienyls and β-diketonates, with no amide or alkoxide. Some vibrations, single points and gases' shapes were redone after its first scores.", "On 69 measured crystals the enthalpy's mean error was 13% in rev-vdW-DF2, 13% in r²SCAN-D4, 19% in r²SCAN+rVV10 and 11% in PBE0-D4, with biases of +8%, +3%, +17% and +3%. Part of that is the measurements', as two of one compound differ by 13% on average, in the 39 that have several. In rev-vdW-DF2 the change between 92 like pairs was off by 14 kJ/mol (81% of its mean size), with the right sign in 40 of the 53 changes of 10 kJ/mol or more.", "On 29, the kelvins at which a measured pressure is reached were off by 8%, 12%, 8% and 12%, in that order of methods, and the pressures by a mean 1.0, 1.6, 1.0 and 1.7 powers of ten. For the 16 metal-organics, hypothetical packings included, log10 of the calculated pressure over the measured one averaged +1.2, +1.9, +0.1 and +2.4, and 9 M(acac)3's entropies of sublimation were 12 to 20% too high, which r²SCAN+rVV10's high enthalpies offset.", "Hypothetical packings were off by 24% in 25 enthalpies and 15% in 6 temperatures, in rev-vdW-DF2. The worst temperature, ZrBr4's, was off by -44%.", "A second DFT program, our DFT code, repeated 44 early crystals' static energies on the same structures. It differed by a mean 1.5% in r²SCAN+rVV10, but was always lower in rev-vdW-DF2: by 4 to 7% for compounds with carbon, and by up to 18% for halides.", "In small crystals, 680 eV (six tested) or finer grids (five) moved the static energies by 0.6% at most. Another 3 Å on the least vacuum and the mesh's least repeat (eleven) moved them by up to 0.3%, or 2% in SbI3. A larger cell for the vibrations moved six crystals' entropies by up to 1.6%, and their lowest optical modes by up to 7%, but in 39 whose first cell had forces of over 0.04 eV/Å it moved the entropy by up to 6%, and in 17 of those a low mode by 10 to 58%. ", "For a random 30 early molecules of over 35 atoms, a longer search of the gas's shapes, from another seed, gained at most 0.6 kJ/mol (0.3% of the static energy). "], "spin": {"net_unpaired_electrons": "0", "about": "No other spin of the crystal's own molecule was calculated."}, "sublimation": [{"change": "Ti(C8H11)Br3, crystal → Ti(C8H11)Br3, gas", "static_energy_kJ_per_mol": {"rev-vdW-DF2": 107.3, "r²SCAN-D4": 91.9, "r²SCAN+rVV10": 108.5, "PBE0-D4": 97.5, "range": "16.6 kJ/mol, 16% of their mean size"}, "enthalpy_at_298_K_kJ_per_mol": {"rev-vdW-DF2": 103.2, "r²SCAN-D4": 87.7, "r²SCAN+rVV10": 104.4, "PBE0-D4": 93.4, "range": "16.7 kJ/mol, 17% of their mean size"}, "entropy_at_298_K_and_1_bar_J_per_mol_K": 206, "zero_point_change_kJ_per_mol": -1.4}], "vapour_pressure_over_the_crystal": {"°C": [25, 75, 125, 175], "log10_Pa": {"r²SCAN-D4": [0.4, 2.6, 4.2, 5.5], "r²SCAN+rVV10": [-2.5, 0.1, 2.1, 3.5], "PBE0-D4": [-0.6, 1.8, 3.5, 4.8]}, "K_at_which_it_is_133_Pa_(1_Torr)": {"rev-vdW-DF2": 395, "r²SCAN-D4": 336, "r²SCAN+rVV10": 400, "PBE0-D4": 357, "range": "64 K, 17% of their mean size"}}, "parts_of_the_first_static_energy_kJ_per_mol": {"parting_the_rigid_molecules_in_rev-vdW-DF2": 109.8, "their_relaxing_in_the_gas_in_rev-vdW-DF2": -2.5, "the_D4_term_of_r²SCAN-D4": 50.0, "the_D4_term_of_PBE0-D4": 91.3}, "in_rev-vdW-DF2": {"mean_bonds_Å": {"measured": {"Ti–Br": 2.39, "Ti–C": 2.347}, "relaxed_crystal": {"Ti–Br": 2.402, "Ti–C": 2.359}, "gas": {"Ti–Br": 2.39, "Ti–C": 2.368}}, "crystal": {"density_g_per_cm3": 2.258, "short_contacts_between_molecules_Å": {"C···C": 3.43, "Br···C": 3.55, "H···H": 2.32}, "lowest_optical_modes_at_Γ_cm-1": "28 31 33 33 42 47 47 49 60 63 70 77", "space_group": "P-1", "hall_symbol": "-P 1", "cell_Å_and_degrees": [6.804, 8.515, 11.015, 92.984, 95.403, 113.329], "fractional_sites": "Br 0.3531 0.5454 0.2899; Br 0.2564 0.1459 0.0908; Br 0.2420 0.1252 0.4275; Ti 0.4486 0.3028 0.2829; C 0.8712 0.6687 0.2158; C 0.6867 0.0235 0.2406; C 0.7878 0.3173 0.0594; C 0.7904 0.4616 0.3872; C 0.7452 0.2849 0.3948; C 0.8076 0.4961 0.2625; C 0.7300 0.2071 0.2748; C 0.7688 0.3383 0.1926; H 0.8566 0.7614 0.2837; H 0.7737 0.6656 0.1292; H 0.0415 0.7173 0.1982; H 0.8388 0.0132 0.2237; H 0.5734 0.9702 0.1560; H 0.6214 0.9434 0.3144; H 0.7318 0.4010 0.0062; H 0.6964 0.1836 0.0197; H 0.9588 0.3509 0.0479; H 0.8056 0.5552 0.4628; H 0.7221 0.2185 0.4776"}, "gas": {"Ti(C8H11)Br3": {"search": "The learned potential OrbMol-v2 relaxed 16 shaken starts, with any groups turned, and no other isomer tried. DFT relaxed the shape that it has in the crystal's start, and the potential's lowest. They ended within 0.3 kJ/mol. One ring was then turned halfway to its next atom and it was relaxed again, which gained under 0.3 kJ/mol, if anything.", "ligand_atoms_at_bonding_distance": "Ti has 3 Br and 5 C", "dipole_D": 5.11, "symmetry_within_0.3_Å": {"symmetry_number": 1}, "lowest_modes_cm-1": "17 74 75 98 106 110 126 134 137 149 159 180", "structure_Å": "Br -0.587 2.333 -0.478; Br -1.292 -1.260 -1.282; Br -0.858 -0.204 2.288; Ti 0.078 0.114 0.112; C 2.141 0.871 -2.502; C 1.769 -2.608 1.292; C 1.816 -2.235 -1.872; C 2.270 0.918 0.101; C 2.168 -0.037 1.142; C 2.092 0.248 -1.144; C 1.925 -1.314 0.559; C 1.896 -1.140 -0.860; H 2.001 1.959 -2.441; H 1.364 0.464 -3.167; H 3.117 0.676 -2.978; H 2.704 -3.192 1.240; H 0.970 -3.229 0.860; H 1.532 -2.435 2.350; H 1.359 -1.892 -2.810; H 1.231 -3.090 -1.505; H 2.833 -2.596 -2.103; H 2.418 1.988 0.223; H 2.224 0.167 2.209"}}}, "run_times": ["r²SCAN single point on a molecule, to choose its spin, in VASP (23 atoms): 54 s on 16 vCPUs (AMD EPYC).", "rev-vdW-DF2 relaxation of a crystal and its cell in VASP (46 atoms): 515 s on 16 vCPUs (AMD EPYC).", "rev-vdW-DF2 force constants of a crystal by finite differences in VASP, 2 runs (138 atoms): 4,684 to 5,007 s each on 16 vCPUs (AMD EPYC).", "phonons and free energies from the force constants, in Phonopy (46 atoms): 4 s on 4 vCPUs (Intel Xeon).", "single points on a crystal, up to r²SCAN+rVV10, in VASP (46 atoms): 231 s on 16 vCPUs (AMD EPYC).", "single points on a crystal, up to PBE0, in VASP (46 atoms): 2,283 s on 16 vCPUs (AMD EPYC).", "rev-vdW-DF2 single point on a molecule in its crystal's shape, in VASP (23 atoms): 68 s on 16 vCPUs (AMD EPYC).", "a search of a molecule's shapes, with the learned potential OrbMol-v2 (23 atoms): 36 s on 8 vCPUs (AMD EPYC).", "rev-vdW-DF2 relaxation of a molecule in VASP, 3 runs (23 atoms): 322 to 733 s each on 16 vCPUs (AMD EPYC, Intel Xeon).", "rev-vdW-DF2 force constants of a molecule by finite differences in VASP, 2 runs (23 atoms): 1,278 to 1,682 s each on 16 vCPUs (AMD EPYC, Intel Xeon).", "single points on a molecule, up to r²SCAN+rVV10, in VASP (23 atoms): 198 s on 16 vCPUs (Intel Xeon).", "single points on a molecule, up to PBE0, in VASP (23 atoms): 91 s on 16 vCPUs (AMD EPYC)."]}